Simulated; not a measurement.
{"material": "Re(0001) on B-ended Mo₂B(001) (CuAl₂ structure)", "family": "metal films on borides", "design": {"metal": "Re(0001)", "substrate": "Mo2B(001):B"}, "interface": "Re(0001) on B-ended Mo₂B(001) (CuAl₂ structure)", "metal_structure": "hcp", "model": "A clean film on a clean face, at 0 K. It is strained to a common cell with at least six of its atoms to a layer, and never to a smaller one or a multiple of that, even where the two lattices match, so it usually meets the face at many different sites. The work of adhesion is the work to part them, or twice the metal's surface energy if that is less. The contact angle follows from it by the Young–Dupré equation.", "method": "r²SCAN+rVV10 with PAW at 450 eV, in the DFT code. The learned potential PET-MAD searched for the face's reconstruction and the film's placing, and DFT relaxed the lowest that it found, with the ceramic's lower half held and the film's outer layers rigid. There is no dipole correction. Each material's crystal and surface energy, and an insulator's band edges, were calculated once beforehand, and aren't among this design's timed runs.", "check_against_measurements": {"summary": "The work of adhesion was compared with published wetting, mostly read at second hand (Samsonov 1973, Passerone 2006 and 2007, and others). Nearly all is of liquid drops, whose works were divided by 0.78, the median ratio of the liquids' measured tensions to the calculated surface energies. On 18 pairs, changes were 1.21 J/m² off, against 1.36 for predicting none. All 18 were calculated to wet fully, though 13 were measured at over 90°, perhaps on oxidised faces. Each value is then twice the metal's surface energy, whatever the substrate. With one disputed pair, Cu on TiB₂, the method is no better than predicting no change. The height is unchecked. Those pairs are all on TiB₂, ZrB₂ and HfB₂, so the other borides are unchecked, as are films of Sb, Bi and compounds.", "properties": {"work of adhesion": {"bar": "missed, with an error in a change of 1.21 J/m² where at most 0.45 was allowed, and 55% of signs right where 80% were needed", "least_change_taken_as_resolved": "1.3 J/m²"}}}, "warnings": ["This face's ending names its highest atoms, or an ionic crystal's highest cation, which needn't make up its whole outer plane."], "work_of_adhesion_J_per_m2": 5.3, "work_to_part_J_per_m2": 5.3, "work_to_part_before_sides_relax_J_per_m2": 6.15, "work_to_part_by_PET_MAD_J_per_m2": 4.99, "given_back_as_sides_relax_J_per_m2": {"film": 0.46, "ceramic": 0.39}, "contact_angle_degrees": 49, "metal_surface_energy_J_per_m2": 3.21, "ceramic_surface_energy_mean_of_both_faces_J_per_m2": 3.36, "first_layer_above_highest_ceramic_atom_angstrom": 1.52, "first_layer_to_nearest_ceramic_atom": {"Re–Mo": {"least_angstrom": 2.68, "mean_angstrom": 2.83, "film_atoms": 14, "film_atoms_near_the_least": 14, "near_means_within_angstrom": 0.35}, "Re–B": {"least_angstrom": 2.1, "mean_angstrom": 2.27, "film_atoms": 14, "film_atoms_near_the_least": 12, "near_means_within_angstrom": 0.35}}, "in_the_top_angstrom_of_a_cell_of_the_bare_face": "2 B and 4 Mo", "area_angstrom2": 91.7, "film_principal_strains": [0.042, -0.0415], "angle_as_laid_between_film_shortest_in_plane_bond_and_face_shortest_repeat_degrees": 0.0, "k_mesh": [5, 2, 1], "crystals": ["Mo₂B is indexed in I4/mcm, with a = 5.530 Å, c = 4.740 Å, as DFT relaxed it. It started from the Crystallography Open Database's entry 1511240, which PET-MAD relaxed first."], "structure_relaxed_by_PET_MAD": {"cell_angstrom": [[5.53, 0.0, 0.0], [0.0, 16.59, 0.0], [0.0, 0.0, 27.232]], "elements": ["Mo", "Mo", "Mo", "Mo", "Mo", "Mo", "Mo", "Mo", "Mo", "Mo", "Mo", "Mo", "B", "B", "B", "B", "B", "B", "Mo", "Mo", "Mo", "Mo", "Mo", "Mo", "Mo", "Mo", "Mo", "Mo", "Mo", "Mo", "B", "B", "B", "B", "B", "B", "Mo", "Mo", "Mo", "Mo", "Mo", "Mo", "Mo", "Mo", "Mo", "Mo", "Mo", "Mo", "B", "B", "B", "B", "B", "B", "Mo", "Mo", "Mo", "Mo", "Mo", "Mo", "Mo", "Mo", "Mo", "Mo", "Mo", "Mo", "B", "B", "B", "B", "B", "B", "Re", "Re", "Re", "Re", "Re", "Re", "Re", "Re", "Re", "Re", "Re", "Re", "Re", "Re", "Re", "Re", "Re", "Re", "Re", "Re", "Re", "Re", "Re", "Re", "Re", "Re", "Re", "Re", "Re", "Re", "Re", "Re", "Re", "Re", "Re", "Re", "Re", "Re", "Re", "Re", "Re", "Re", "Re", "Re", "Re", "Re", "Re", "Re", "Re", "Re", "Re", "Re", "Re", "Re", "Re", "Re"], "positions_angstrom": [[3.636, 0.998, 5.507], [3.636, 6.528, 5.507], [3.636, 12.058, 5.507], [0.992, 1.898, 5.504], [0.992, 7.428, 5.504], [0.992, 12.958, 5.504], [1.894, 4.54, 5.502], [1.894, 10.07, 5.502], [1.894, 15.6, 5.502], [4.539, 3.633, 5.5], [4.539, 9.163, 5.5], [4.539, 14.693, 5.5], [2.765, 2.768, 6.698], [2.765, 8.298, 6.698], [2.765, 13.829, 6.698], [5.53, 16.589, 6.406], [5.53, 5.529, 6.406], [5.53, 11.059, 6.406], [0.936, 3.733, 7.783], [0.936, 9.263, 7.783], [0.936, 14.793, 7.783], [3.732, 4.594, 7.783], [3.732, 10.124, 7.783], [3.732, 15.654, 7.783], [4.595, 1.799, 7.784], [4.595, 7.329, 7.784], [4.595, 12.859, 7.784], [1.799, 0.935, 7.784], [1.799, 6.465, 7.784], [1.799, 11.995, 7.784], [2.765, 2.765, 8.983], [2.765, 8.295, 8.983], [2.765, 13.825, 8.983], [0.0, 0.0, 8.982], [0.0, 5.53, 8.982], [0.0, 11.06, 8.982], [3.714, 0.93, 10.166], [3.699, 6.468, 10.252], [3.676, 12.0, 10.158], [0.966, 1.842, 10.19], [0.921, 7.345, 10.238], [0.934, 12.91, 10.146], [1.827, 4.593, 10.251], [1.815, 10.127, 10.164], [1.85, 15.65, 10.166], [4.608, 3.716, 10.237], [4.568, 9.213, 10.179], [4.598, 14.744, 10.144], [0.025, -0.058, 11.349], [-0.005, 5.529, 11.602], [-0.014, 11.108, 11.321], [2.826, 2.683, 11.503], [2.707, 8.375, 11.492], [2.764, 13.821, 11.417], [1.06, 3.665, 12.654], [0.755, 9.273, 12.502], [0.919, 14.698, 12.522], [3.711, 4.514, 12.673], [3.675, 10.266, 12.5], [3.705, 15.643, 12.492], [4.773, 1.787, 12.483], [4.46, 7.394, 12.669], [4.609, 12.94, 12.504], [1.86, 0.798, 12.551], [1.804, 6.563, 12.67], [1.818, 11.999, 12.505], [2.951, 2.523, 13.334], [2.609, 8.553, 13.313], [2.774, 13.821, 13.364], [-0.032, -0.088, 13.481], [-0.003, 5.533, 13.451], [0.024, 11.145, 13.496], [-0.337, 3.215, 14.937], [2.459, 3.211, 15.233], [1.418, 5.469, 15.086], [0.293, 7.814, 15.0], [4.162, 5.567, 15.131], [3.001, 7.806, 15.218], [1.876, 10.21, 14.792], [0.631, 12.67, 14.98], [4.619, 10.091, 15.114], [3.366, 12.506, 14.968], [2.17, 15.117, 14.99], [0.862, 17.51, 15.174], [4.895, 14.967, 14.96], [3.676, 17.419, 14.786], [1.14, 2.356, 17.341], [3.93, 2.31, 17.231], [2.79, 4.73, 17.355], [1.567, 7.061, 17.299], [-0.015, 4.706, 17.249], [4.388, 7.11, 17.337], [3.14, 9.479, 17.264], [1.946, 11.82, 17.204], [0.428, 9.446, 17.271], [4.735, 11.817, 17.197], [3.484, 14.168, 17.151], [2.341, 16.587, 17.25], [0.758, 14.204, 17.244], [5.05, 16.521, 17.209], [-0.175, 3.137, 19.507], [2.59, 3.137, 19.507], [1.405, 5.507, 19.507], [0.22, 7.877, 19.507], [4.17, 5.507, 19.507], [2.985, 7.877, 19.507], [1.8, 10.247, 19.507], [0.615, 12.617, 19.507], [4.565, 10.247, 19.507], [3.38, 12.617, 19.507], [2.195, 14.987, 19.507], [1.01, 17.357, 19.507], [4.96, 14.987, 19.507], [3.775, 17.357, 19.507], [1.141, 2.347, 21.732], [3.906, 2.347, 21.732], [2.721, 4.717, 21.732], [1.536, 7.087, 21.732], [-0.044, 4.717, 21.732], [4.301, 7.087, 21.732], [3.116, 9.457, 21.732], [1.931, 11.827, 21.732], [0.351, 9.457, 21.732], [4.696, 11.827, 21.732], [3.511, 14.197, 21.732], [2.326, 16.567, 21.732], [0.746, 14.197, 21.732], [5.091, 16.567, 21.732]]}, "structure_relaxed_by_DFT": {"cell_angstrom": [[5.53, 0.0, 0.0], [0.0, 16.59, 0.0], [0.0, 0.0, 27.232]], "elements": ["Mo", "Mo", "Mo", "Mo", "Mo", "Mo", "Mo", "Mo", "Mo", "Mo", "Mo", "Mo", "B", "B", "B", "B", "B", "B", "Mo", "Mo", "Mo", "Mo", "Mo", "Mo", "Mo", "Mo", "Mo", "Mo", "Mo", "Mo", "B", "B", "B", "B", "B", "B", "Mo", "Mo", "Mo", "Mo", "Mo", "Mo", "Mo", "Mo", "Mo", "Mo", "Mo", "Mo", "B", "B", "B", "B", "B", "B", "Mo", "Mo", "Mo", "Mo", "Mo", "Mo", "Mo", "Mo", "Mo", "Mo", "Mo", "Mo", "B", "B", "B", "B", "B", "B", "Re", "Re", "Re", "Re", "Re", "Re", "Re", "Re", "Re", "Re", "Re", "Re", "Re", "Re", "Re", "Re", "Re", "Re", "Re", "Re", "Re", "Re", "Re", "Re", "Re", "Re", "Re", "Re", "Re", "Re", "Re", "Re", "Re", "Re", "Re", "Re", "Re", "Re", "Re", "Re", "Re", "Re", "Re", "Re", "Re", "Re", "Re", "Re", "Re", "Re", "Re", "Re", "Re", "Re", "Re", "Re"], "positions_angstrom": [[3.636, 0.998, 5.507], [3.636, 6.528, 5.507], [3.636, 12.058, 5.507], [0.992, 1.898, 5.504], [0.992, 7.428, 5.504], [0.992, 12.958, 5.504], [1.894, 4.54, 5.502], [1.894, 10.07, 5.502], [1.894, 15.6, 5.502], [4.539, 3.633, 5.5], [4.539, 9.163, 5.5], [4.539, 14.693, 5.5], [2.765, 2.768, 6.698], [2.765, 8.298, 6.698], [2.765, 13.829, 6.698], [5.53, 16.589, 6.406], [5.53, 5.529, 6.406], [5.53, 11.059, 6.406], [0.936, 3.733, 7.783], [0.936, 9.263, 7.783], [0.936, 14.793, 7.783], [3.732, 4.594, 7.783], [3.732, 10.124, 7.783], [3.732, 15.654, 7.783], [4.595, 1.799, 7.784], [4.595, 7.329, 7.784], [4.595, 12.859, 7.784], [1.799, 0.935, 7.784], [1.799, 6.465, 7.784], [1.799, 11.995, 7.784], [2.765, 2.765, 8.983], [2.765, 8.295, 8.983], [2.765, 13.825, 8.983], [0.0, 0.0, 8.982], [0.0, 5.53, 8.982], [0.0, 11.06, 8.982], [3.716, 0.932, 10.149], [3.703, 6.475, 10.225], [3.696, 12.01, 10.154], [0.975, 1.833, 10.163], [0.93, 7.334, 10.208], [0.949, 12.905, 10.145], [1.828, 4.589, 10.212], [1.818, 10.124, 10.144], [1.842, 15.64, 10.144], [4.602, 3.716, 10.202], [4.56, 9.222, 10.165], [4.582, 14.744, 10.147], [0.02, -0.05, 11.24], [-0.005, 5.522, 11.536], [-0.002, 11.104, 11.26], [2.831, 2.682, 11.434], [2.707, 8.359, 11.437], [2.767, 13.822, 11.403], [1.086, 3.675, 12.618], [0.746, 9.255, 12.457], [0.902, 14.726, 12.508], [3.701, 4.517, 12.61], [3.703, 10.234, 12.494], [3.687, 15.66, 12.492], [4.782, 1.789, 12.451], [4.448, 7.36, 12.652], [4.632, 12.917, 12.522], [1.829, 0.822, 12.515], [1.784, 6.558, 12.654], [1.846, 11.994, 12.5], [2.974, 2.525, 13.344], [2.589, 8.537, 13.288], [2.768, 13.828, 13.35], [-0.076, -0.077, 13.514], [-0.013, 5.478, 13.453], [0.093, 11.117, 13.508], [-0.342, 3.246, 14.841], [2.455, 3.232, 15.262], [1.421, 5.512, 15.1], [0.285, 7.845, 14.975], [4.141, 5.569, 15.156], [3.034, 7.858, 15.226], [1.914, 10.223, 14.781], [0.606, 12.672, 15.012], [4.645, 10.166, 15.161], [3.334, 12.553, 15.017], [2.18, 15.102, 15.026], [0.842, 17.529, 15.18], [4.926, 14.985, 15.011], [3.604, 17.412, 14.773], [1.172, 2.372, 17.323], [3.974, 2.327, 17.178], [2.867, 4.754, 17.338], [1.632, 7.084, 17.267], [0.06, 4.712, 17.209], [4.455, 7.143, 17.29], [3.199, 9.509, 17.261], [1.98, 11.838, 17.165], [0.487, 9.463, 17.202], [4.776, 11.855, 17.199], [3.511, 14.188, 17.157], [2.346, 16.587, 17.217], [0.782, 14.223, 17.217], [5.061, 16.546, 17.174], [-0.171, 3.158, 19.491], [2.594, 3.158, 19.491], [1.409, 5.528, 19.491], [0.224, 7.898, 19.491], [4.174, 5.528, 19.491], [2.989, 7.898, 19.491], [1.804, 10.268, 19.491], [0.619, 12.638, 19.491], [4.569, 10.268, 19.491], [3.384, 12.638, 19.491], [2.199, 15.008, 19.491], [1.014, 17.378, 19.491], [4.964, 15.008, 19.491], [3.779, 17.378, 19.491], [1.146, 2.368, 21.716], [3.911, 2.368, 21.716], [2.726, 4.738, 21.716], [1.541, 7.108, 21.716], [-0.039, 4.738, 21.716], [4.306, 7.108, 21.716], [3.121, 9.478, 21.716], [1.936, 11.848, 21.716], [0.356, 9.478, 21.716], [4.701, 11.848, 21.716], [3.516, 14.218, 21.716], [2.331, 16.588, 21.716], [0.751, 14.218, 21.716], [5.096, 16.588, 21.716]]}, "notes_on_the_results": {"warnings": ["The ceramic's top, from which the height is taken, is at its highest B, and 0.29 Å above the bare face's. Of the atoms in its outer 1 Å, 5 of 6 B have risen by 0.12 to 0.30 Å and 3 of 12 Mo have risen by 0.10 to 0.14 Å. The rest have kept their heights within 0.1 Å."]}, "run_times": ["search of a film's placings with PET-MAD (128 atoms): 160 s on 16 vCPUs (AMD EPYC).", "r²SCAN+rVV10 relaxation of a slab, 5 runs (56 to 128 atoms): 58 to 758 s each on 16 vCPUs (AMD EPYC, Intel Xeon)."]}